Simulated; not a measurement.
{"reaction": "[Fe(H₂O)₆]³⁺ + C₂H₃O₂⁻ ⇌ [Fe(C₂H₃O₂)(H₂O)₅]²⁺ + H₂O", "what": "Binding of C₂H₃O₂⁻, to give Fe(III) with 1 × acetate, at a net charge of +2", "ligand": {"name": "acetate", "as_a_neutral_molecule": "C₂H₄O₂", "SMILES_without_its_movable_protons,_and_with_its_donors_numbered": "[O-:1]C(C)=[O:2]"}, "about": "An equilibrium in water at 25 °C and infinite dilution, of the sort that decides what wet etches, cleans and polishes dissolve and keep in solution. A complex here has one central atom, and is given in its lowest form found, with whatever number of bound waters that has. Ions and ligands are crossed to fill series, so many of these species would really precipitate, polymerise or react further, or form too slowly to be seen, and none of that is considered.", "series": ["Binding of C₂H₃O₂⁻, to give M(III) with 1 × acetate, at a net charge of +2", "Binding of L, with a charge of −1, to give Fe(III) with 1 × L, at a net charge of +2", "Binding of C₂H₃O₂⁻, to give Fe(III) with n × acetate, at a net charge of +3 − n"], "method": {"solvent": "There are two models of the water, both inside a continuum. The fuller one gives each solute 12 explicit outer waters, beyond any that are bound to its centre. The other has no outer waters. The continuum has no hydrogen bonds, and hydrates small or highly charged ions too weakly, so without outer waters a reaction that neutralises charge is often too favourable by many powers of ten.", "structures": "The learned potential OrbMol-v2, with a cheap continuum and corrections from DFT, searched the number of bound waters, the donors, the protons' places, the shape and the conformation. The lowest forms were then relaxed in B3LYP-D4 by PySCF, in C-PCM water with SMD's radii, with def2-SVP on H to F, def2-TZVP on heavier atoms (less the main groups' f functions), and diffuse functions on N, chalcogens and halogens. They were ranked by their free energy in ωB97M-V, the main method, less 8 kJ/mol for each bound water, which is our estimate of its gain from outer waters. The lowest was given outer waters, as were any close second and any likely form with one or two more bound waters, which may last only among outer ones. The lowest of those was then taken, by that method and the potential's vibrations, or by DFT's own where those were in doubt. It's used in every method. The model with no outer waters uses the form from which that cluster was begun, which needn't be its own lowest. Except under its clusters, a species is described below as it is with no outer waters.", "outer_waters": "The learned potential searched about 250 arrangements of the outer waters on that form, and B3LYP-D4 relaxed the whole of the likeliest cluster in which the solute keeps its protons and ligands. Its vibrations are from one-sided differences of DFT's forces, less the potential's estimate of their anharmonic error. A solute X has the chemical potential of X(H₂O)₁₂, less that of (H₂O)₁₂ at a twelfth of the liquid's concentration. One minimum so stands for the liquid's many arrangements. Bound waters may come off as it relaxes, which leaves more than 12 outer ones, and those further ones are subtracted at water's own chemical potential. The solute's conformation isn't searched again among the waters, so it may keep an inner hydrogen bond that they would really open. A free ligand, or an ion with only water's ligands, usually has the mean of two or three independent searches. Any CCSD(T) value with outer waters is ωB97M-V's, plus what CCSD(T) changes in the reaction without them, in which each proton is for this counted as H₃O⁺ less H₂O. There is none if a species has another form among the waters.", "free_energies": "All methods share the terms for nuclear motion: a rigid rotor with B3LYP-D4's unscaled harmonic vibrations, from differences of its forces, with Grimme's free-rotor entropy for modes under about 100 cm⁻¹. Small imaginary wavenumbers, which waters' nearly free turns often give, count as real. The terms include the spin's multiplicity and the symmetry number, which for a complex and its clusters is that of its donors on the nearest ideal polyhedron, halved if it's chiral and its ligand isn't. A linear complex has the whole molecule's, if that is larger. Other forms, conformers and orbital degeneracy aren't counted. Solutes are at 1 mol/L, and water is the pure liquid.", "stand_ins": "So it searched again, with a closed-shell element standing in for the centre, for the forms of [Fe(C₂H₃O₂)(H₂O)₅]²⁺. DFT relaxed both results with the real element, and the second was taken if it was clearly lower or a new form.", "energies": "Final energies are single points by PySCF, in the def2-TZVPD basis with density fitting, in SMD's continuum of water at 25 °C, with SMD18's radii for Br and I and at least 2 Å for each metal. Elements past Kr have def2's scalar-relativistic core potentials, and there is no other relativity, no spin–orbit coupling and no counterpoise correction. The second continuum is C-PCM, with 1.2 times the van der Waals radii (1.32 Å for H, and at least 2.4 Å for metals) and no surface tensions. The values in a vacuum are on the same structures. There most ions with two or more negative charges don't bind their last electrons, which only the basis holds in. Open shells are unrestricted. Several fillings of the centre's open shell were tried where its levels lie close.", "water": "With outer waters, a water molecule's chemical potential is the step from (H₂O)₁₂ to (H₂O)₁₃, by the means of about 16 searches of each. Without them, it's that of one molecule in the continuum, at 55.34 mol/L.", "properties": "Charges, spins and Wiberg's bond orders are of ωB97M-V's orbitals in SMD, in intrinsic atomic orbitals that are built on the free atoms' Hartree–Fock orbitals. The frontier levels are that calculation's too, where the lowest empty one is often a diffuse state, and the dipole is about the centre of mass.", "tests": "Of 464 species that were searched again with twice the starts, 13 came out over 14 kJ/mol lower with outer waters, which is 2.5 powers of ten in a constant, and 13 as much higher. The largest fall was 25 kJ/mol. Of 925 searches of outer waters on ions that had several, 1 ended over 25 kJ/mol above their middle one, or the lower of two. Such a stray is left out, but wouldn't be noticed in a complex with a ligand, which nearly always has only one. In 189 reactions with no outer waters, ωB97M-V/def2-QZVPPD was 2.9 kJ/mol from the main method on average (4.2% of their free energies' mean size). In 189 reactions with no outer waters, ωB97M-V by Psi4 was 0.9 kJ/mol from the main method on average (1.3% of their free energies' mean size).", "runs": "The runs below include those on rival forms, whose warnings needn't apply to the forms that are used."}, "results": [{"model": "with 12 outer waters", "equation": "[Fe(H₂O)₆]³⁺ + C₂H₃O₂⁻ ⇌ [Fe(C₂H₃O₂)(H₂O)₅]²⁺ + H₂O", "known_error": "Against 553 binding constants that were measured, or follow from measured constants, ωB97M-V's values with 12 outer waters were 2.5 powers of ten off on average (50% of their mean size), with a mean error of +1.8. The other methods' average misses were: PBE0-D3(BJ) 3.3, r²SCAN-D4 2.9, CCSD(T) 2.5 (on 131). Between like-charged cases that differ only in the ion or the ligand, the 2741 changes were off by 67% of their measured mean size, and 92% of the 1754 of a power of ten or more had the right sign. Within one oxidation state, the 2708 changes were off by 67% of their measured mean size, and 92% of the 1736 of a power of ten or more had the right sign. The check of ωB97M-V, whose marks were 2 powers of ten, 50% and 85%, was missed. For the 270 with a ligand that we class, like this one, as binding by one donor, the mean error was +0.3, with a standard deviation of 1.9. For the 51 with this case's charges, the mean error was +0.3, with a standard deviation of 2.1. For the 19 with this ion, the mean error was +2.4, with a standard deviation of 4.2. For the 17 with this ligand, the mean error was +0.6, with a standard deviation of 1.3.", "scatter": "Independent searches of one solute's outer waters scatter by about 6 kJ/mol, which here is a standard deviation of about 1.3 in the value.", "log₁₀ K of binding": {"ωB97M-V": 3.1, "PBE0-D3(BJ)": 4.0, "r²SCAN-D4": 3.7}, "agreement": "The 3 methods agree in sign, and span 0.9, or 29% of ωB97M-V's value. They share the structures and the model of the water, whose errors aren't in that spread."}, {"model": "with no outer waters", "equation": "[Fe(H₂O)₆]³⁺ + C₂H₃O₂⁻ ⇌ [Fe(C₂H₃O₂)(H₂O)₅]²⁺ + H₂O", "known_error": "Against 553 binding constants that were measured, or follow from measured constants, ωB97M-V's values with no outer waters were 9.3 powers of ten off on average (185% of their mean size), with a mean error of +9.3. The other methods' average misses were: PBE0-D3(BJ) 10.0, r²SCAN-D4 10.1, LC-ωPBE-D3(BJ) 10.4, CCSD(T) 9.1 (on 188). Between like-charged cases that differ only in the ion or the ligand, the 2741 changes were off by 121% of their measured mean size, and 93% of the 1754 of a power of ten or more had the right sign. Within one oxidation state, the 2708 changes were off by 120% of their measured mean size, and 93% of the 1736 of a power of ten or more had the right sign. The check of ωB97M-V, whose marks were 2 powers of ten, 50% and 85%, was missed. For the 270 with a ligand that we class, like this one, as binding by one donor, the mean error was +6.9, with a standard deviation of 5.1. For the 51 with this case's charges, the mean error was +10.5, with a standard deviation of 5.4. For the 19 with this ion, the mean error was +18.2, with a standard deviation of 9.7. For the 17 with this ligand, the mean error was +5.8, with a standard deviation of 2.4.", "log₁₀ K of binding": {"ωB97M-V": 15.6, "PBE0-D3(BJ)": 16.6, "r²SCAN-D4": 17.9, "LC-ωPBE-D3(BJ)": 15.8}, "agreement": "The 4 methods agree in sign, and span 2.3, or 15% of ωB97M-V's value. They share the structures and the model of the water, whose errors aren't in that spread.", "in_another_continuum": {"ωB97M-V in C-PCM": 24.6}}], "free_energy's_parts_kJ_per_mol": {"ωB97M-V energy in a vacuum": -1380.2, "ωB97M-V SMD solvation": 1275.5, "B3LYP-D4 nuclear motion, with spin and symmetry": 15.4, "total with no outer waters": -89.3, "ωB97M-V change to the model with outer waters": 71.6, "total with 12 outer waters": -17.8}, "species": [{"species": "[Fe(H₂O)₆]³⁺", "spin": "sextet", "spins_tried": ["sextet"], "ωB97M-V_⟨S²⟩": 8.754, "coordination_number": 6, "shape": "octahedral", "bonds_to_the_centre": [{"donor": "H₂O", "B3LYP-D4_lengths_Å": [2.031, 2.032, 2.033, 2.034, 2.035, 2.036], "ωB97M-V_bond_orders": [0.27, 0.26, 0.27, 0.27, 0.27, 0.27]}], "ωB97M-V_charges_e": {"Fe": 2.03, "H₂O, on average": 0.16}, "ωB97M-V_spin_on_the_centre": 4.42, "most_positive_proton": {"on": "O", "ωB97M-V_charge_e": 0.46, "B3LYP-D4_bond_length_Å": 0.974}, "ωB97M-V_levels_eV": {"highest filled": -12.939, "lowest empty": -2.692}, "ωB97M-V_dipole_D": 3.85, "ωB97M-V_SMD_solvation_energy_kJ_per_mol": -1959.8, "B3LYP-D4_zero_point_energy_kJ_per_mol": 389.2, "symmetry_number": 24, "searched": {"relaxations by the learned potential": 264, "constitutions ranked by DFT": 7, "forms that DFT began to relax": 4}, "its_clusters_with_outer_waters": [{"hydrogen_bonds_given_to_the_outer_waters": 12, "hydrogen_bonds_taken_from_them": 2, "ωB97M-V_charge_on_them_e": 1.03, "B3LYP-D4_bonds_to_the_centre_Å": {"H₂O": [2.023, 2.024, 2.038, 2.044, 2.055, 2.057]}, "ωB97M-V_chemical_potential_less_that_with_no_outer_waters_kJ_per_mol": -102.1}, {"hydrogen_bonds_given_to_the_outer_waters": 12, "hydrogen_bonds_taken_from_them": 1, "ωB97M-V_charge_on_them_e": 1.04, "B3LYP-D4_bonds_to_the_centre_Å": {"H₂O": [2.01, 2.022, 2.025, 2.03, 2.066, 2.083]}, "ωB97M-V_chemical_potential_less_that_with_no_outer_waters_kJ_per_mol": -101.3}, {"hydrogen_bonds_given_to_the_outer_waters": 12, "hydrogen_bonds_taken_from_them": 1, "ωB97M-V_charge_on_them_e": 1.06, "B3LYP-D4_bonds_to_the_centre_Å": {"H₂O": [2.021, 2.022, 2.025, 2.046, 2.066, 2.074]}, "ωB97M-V_chemical_potential_less_that_with_no_outer_waters_kJ_per_mol": -102.6}]}, {"species": "C₂H₃O₂⁻", "spin": "singlet", "ωB97M-V_most_negative_donor's_charge_e": -0.8, "ωB97M-V_levels_eV": {"highest filled": -9.431, "lowest empty": 1.207}, "ωB97M-V_dipole_D": 5.56, "ωB97M-V_SMD_solvation_energy_kJ_per_mol": -301.2, "B3LYP-D4_zero_point_energy_kJ_per_mol": 126.5, "symmetry_number": 1, "searched": {"relaxations by the learned potential": 132, "constitutions ranked by DFT": 1, "forms that DFT began to relax": 1}, "its_clusters_with_outer_waters": [{"hydrogen_bonds_given_to_the_outer_waters": 0, "hydrogen_bonds_taken_from_them": 5, "ωB97M-V_charge_on_them_e": -0.38, "ωB97M-V_chemical_potential_less_that_with_no_outer_waters_kJ_per_mol": -10.3}, {"hydrogen_bonds_given_to_the_outer_waters": 0, "hydrogen_bonds_taken_from_them": 6, "ωB97M-V_charge_on_them_e": -0.39, "ωB97M-V_chemical_potential_less_that_with_no_outer_waters_kJ_per_mol": -15.6}, {"hydrogen_bonds_given_to_the_outer_waters": 0, "hydrogen_bonds_taken_from_them": 5, "ωB97M-V_charge_on_them_e": -0.39, "ωB97M-V_chemical_potential_less_that_with_no_outer_waters_kJ_per_mol": -14.6}]}, {"species": "[Fe(C₂H₃O₂)(H₂O)₅]²⁺", "spin": "sextet", "spins_tried": ["sextet"], "ωB97M-V_⟨S²⟩": 8.755, "coordination_number": 6, "shape": "octahedral", "opposite_each_other": ["H₂O and H₂O", "H₂O and H₂O", "H₂O and carboxyl O of C₂H₃O₂"], "bonds_to_the_centre": [{"donor": "carboxyl O of C₂H₃O₂", "B3LYP-D4_lengths_Å": [1.904], "ωB97M-V_bond_orders": [0.47]}, {"donor": "H₂O", "B3LYP-D4_lengths_Å": [2.038, 2.058, 2.073, 2.086, 2.099], "ωB97M-V_bond_orders": [0.28, 0.23, 0.23, 0.23, 0.21]}], "ωB97M-V_charges_e": {"Fe": 1.97, "C₂H₃O₂": -0.58, "H₂O, on average": 0.12}, "ωB97M-V_spin_on_the_centre": 4.37, "most_positive_proton": {"on": "O", "ωB97M-V_charge_e": 0.455, "B3LYP-D4_bond_length_Å": 0.973}, "ωB97M-V_levels_eV": {"highest filled": -10.932, "lowest empty": -2.069}, "ωB97M-V_dipole_D": 16.63, "ωB97M-V_SMD_solvation_energy_kJ_per_mol": -954.7, "B3LYP-D4_zero_point_energy_kJ_per_mol": 456.9, "symmetry_number": 4, "searched": {"relaxations by the learned potential": 704, "constitutions ranked by DFT": 64, "forms that DFT began to relax": 18}, "other_forms": [{"form": "[Fe(C₂H₄O₂)(OH)(H₂O)₄]²⁺", "spin": "sextet", "shape": "octahedral", "donors": {"carboxyl O of C₂H₄O₂": 1, "H₂O": 4, "OH": 1}, "the_ligands'_movable_protons_are_on": {"carboxyl O": 1}, "free_energy_above_it_with_no_outer_waters_kJ_per_mol": {"ωB97M-V": 0.2, "PBE0-D3(BJ)": 1.0, "r²SCAN-D4": 1.2, "LC-ωPBE-D3(BJ)": -0.7}}, {"form": "[Fe(C₂H₃O₂)(H₂O)₄]²⁺", "spin": "sextet", "shape": "octahedral", "donors": {"carboxyl O of C₂H₃O₂": 2, "H₂O": 4}, "free_energy_above_it_with_no_outer_waters_kJ_per_mol": {"ωB97M-V": 9.3, "PBE0-D3(BJ)": 12.0, "r²SCAN-D4": 14.5, "LC-ωPBE-D3(BJ)": 6.8}}], "B3LYP-D4_harmonic_wavenumbers_cm⁻¹": "21i 38 55 76 82 90 107 118 122 148 153 159 167 176 189 203 226 286 300 332 342 364 374 403 424 432 447 458 546 599 617 640 641 649 657 666 910 976 1016 1045 1307 1376 1406 1418 1530 1561 1567 1575 1578 1635 2998 3047 3129 3174 3717 3717 3720 3727 3767 3794 3795 3797 3803", "B3LYP-D4_atoms_Å": "Fe 0.000 0.000 0.000; O -0.392 0.699 -1.727; C -1.445 0.748 -2.503; C -1.198 1.272 -3.886; O -2.565 0.389 -2.110; H -2.121 1.268 -4.478; H -0.799 2.297 -3.814; H -0.428 0.655 -4.374; O 0.110 -1.969 -0.680; O -1.999 -0.190 0.350; O 2.033 0.155 -0.278; O 0.038 1.855 0.926; O 0.376 -0.798 1.905; H -0.728 2.081 1.483; H 0.856 -2.505 -0.359; H 0.049 -0.292 2.669; H 2.383 0.067 -1.182; H -2.455 -0.057 -0.541; H 0.122 -1.725 2.058; H 0.833 2.080 1.441; H -0.691 -2.508 -0.552; H 2.625 -0.345 0.310; H -2.331 -1.008 0.759", "forms_compared_with_outer_waters": {"about": "Each is from its own search, and as DFT left it. Their free energies are by ωB97M-V and the learned potential's vibrations, and are unsure by about 10 kJ/mol. ", "forms": [{"form": "[Fe(C₂H₃O₂)(H₂O)₅]²⁺", "spin": "sextet", "shape": "octahedral", "donors": {"carboxyl O of C₂H₃O₂": 1, "H₂O": 5}, "free_energy_kJ_per_mol": 0}, {"form": "[Fe(C₂H₄O₂)(OH)(H₂O)₄]²⁺", "spin": "sextet", "shape": "octahedral", "donors": {"carboxyl O of C₂H₄O₂": 1, "H₂O": 4, "OH": 1}, "the_ligands'_movable_protons_are_on": {"carboxyl O": 1}, "free_energy_kJ_per_mol": 7}]}, "its_clusters_with_outer_waters": [{"hydrogen_bonds_given_to_the_outer_waters": 9, "hydrogen_bonds_taken_from_them": 3, "ωB97M-V_charge_on_them_e": 0.71, "B3LYP-D4_bonds_to_the_centre_Å": {"carboxyl O of C₂H₃O₂": [1.963], "H₂O": [2.018, 2.03, 2.058, 2.096, 2.105]}, "ωB97M-V_chemical_potential_less_that_with_no_outer_waters_kJ_per_mol": -53.0}], "the_first_cluster's_B3LYP-D4_atoms_Å": "Fe 0.000 0.000 0.000; O -0.477 0.622 -1.800; C -1.530 0.572 -2.551; C -1.407 1.251 -3.887; O -2.584 -0.001 -2.202; H -2.338 1.169 -4.460; H -1.151 2.311 -3.732; H -0.577 0.793 -4.448; O 0.254 -1.939 -0.778; O -1.966 -0.288 0.355; O 1.984 0.400 -0.375; O -0.122 1.817 0.896; O 0.464 -0.834 1.867; H -0.898 1.956 1.510; H 0.432 -2.618 -0.073; H -0.149 -0.569 2.612; H 2.366 -0.192 -1.079; H -2.455 -0.313 -0.508; H 0.501 -1.827 1.862; H 0.693 2.189 1.353; H -0.558 -2.268 -1.269; H 2.558 0.322 0.437; H -2.352 -0.931 1.023; O -2.013 -4.315 1.699; H -2.209 -4.930 2.421; H -2.418 -3.453 1.969; O 5.434 -0.977 2.760; H 5.499 -1.190 3.705; H 5.611 -1.818 2.309; O -2.181 2.106 2.578; H -2.265 2.960 3.029; H -3.062 1.930 2.144; O 3.089 0.219 2.034; H 3.910 -0.255 2.315; H 2.323 -0.328 2.294; O 2.062 2.739 2.069; H 1.898 3.075 2.963; H 2.557 1.894 2.191; O -1.293 -0.163 3.744; H -1.053 -0.097 4.680; H -1.636 0.726 3.469; O -4.521 1.557 1.361; H -4.302 1.352 0.439; H -4.893 0.720 1.721; O -2.914 -1.809 2.266; H -2.416 -1.333 2.971; H -3.858 -1.552 2.380; O -1.914 -2.770 -2.058; H -2.475 -3.284 -1.456; H -2.371 -1.911 -2.162; O 0.506 -3.464 1.403; H 1.192 -4.102 1.649; H -0.379 -3.894 1.564; O -5.496 -0.846 2.423; H -6.159 -1.296 1.875; H -5.903 -0.776 3.302; O 2.544 -1.384 -2.287; H 3.284 -1.996 -2.152; H 1.760 -1.840 -1.912"}], "run_times": ["a search by a learned potential (OrbMol-v2, with a cheap continuum), with single points by B3LYP-D4 in C-PCM water in PySCF, 4 runs (3 to 26 atoms): 18 to 527 s each on 8 vCPUs (AMD EPYC, Intel Xeon).", "relaxation of the likeliest forms by B3LYP-D4 in C-PCM water, in PySCF, 2 runs (22 to 23 atoms): 554 to 1,650 s each on 8 vCPUs (AMD EPYC).", "a search by a learned potential (OrbMol-v2, with a cheap continuum), with single points and forces by B3LYP-D4 in C-PCM water in PySCF, 3 runs (22 to 26 atoms): 166 to 1,158 s each on 8 vCPUs (AMD EPYC).", "relaxation of the likeliest forms by B3LYP-D4 in C-PCM water, in PySCF, 2 runs (3 to 7 atoms): 17 to 29 s each on 4 vCPUs (AMD EPYC).", "vibrations by B3LYP-D4 in C-PCM water, in PySCF, 2 runs (3 to 7 atoms): 5 to 31 s each on 4 vCPUs (AMD EPYC).", "def2-TZVPD single points in PySCF, in four functionals in SMD water, and in ωB97M-V also in C-PCM and a vacuum, 10 runs (3 to 26 atoms): 11 to 1,875 s each on 4 vCPUs (AMD EPYC).", "vibrations by B3LYP-D4 in C-PCM water, in PySCF, 4 runs (19 to 23 atoms): 302 to 948 s each on 16 vCPUs (AMD EPYC, Intel Xeon).", "a search of outer waters by a learned potential (OrbMol-v2, with a cheap continuum), 8 runs (43 to 59 atoms): 577 to 1,110 s each on 32 vCPUs (AMD EPYC, Intel Xeon).", "relaxation with outer waters by B3LYP-D4 in C-PCM water, in PySCF, 6 runs (43 to 55 atoms): 378 to 1,444 s each on 16 vCPUs (AMD EPYC, Intel Xeon).", "vibrations with outer waters by B3LYP-D4 in C-PCM water, in PySCF, 16 runs (43 to 59 atoms): 1,061 to 2,462 s each on 32 vCPUs (AMD EPYC, Intel Xeon).", "def2-TZVPD single points in PySCF, in three functionals in SMD water, 3 runs (55 atoms): 1,292 to 1,897 s each on 16 vCPUs (AMD EPYC).", "def2-TZVPD single points in PySCF, in three functionals in SMD water, 3 runs (43 atoms): 897 to 1,159 s each on 8 vCPUs (AMD EPYC).", "relaxation of the likeliest forms by B3LYP-D4 in C-PCM water, in PySCF (26 atoms): 978 s on 16 vCPUs (AMD EPYC).", "a search by a learned potential (OrbMol-v2, with a cheap continuum and a closed-shell stand-in for the centre), with single points and forces by B3LYP-D4 in C-PCM water in PySCF (23 atoms): 731 s on 8 vCPUs (AMD EPYC).", "relaxation with outer waters by B3LYP-D4 in C-PCM water, in PySCF, 2 runs (59 atoms): 1,084 to 1,517 s each on 32 vCPUs (AMD EPYC).", "def2-TZVPD single points in PySCF, in three functionals in SMD water, 2 runs (59 atoms): 1,481 to 2,416 s each on 32 vCPUs (AMD EPYC)."]}